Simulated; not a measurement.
{"title": "On α-AlF₃(11-20), one Al atom takes 1 NH₃", "sort": "ligand addition", "process": "A model of a step in thermal atomic layer etching. Materials and reagents are varied systematically, so this pair needn't be a known or workable etch.", "surface": "α-AlF₃(11-20). The reacting atom is one of the top Al atoms, chosen for its low coordination. It starts with 5 F as neighbours, of which 1 F is terminal.", "notation": "Each energy is that of its equation's right side less the left, so it's negative where energy is released. What isn't in square brackets is a gas.", "series": [{"series": "On fluorides and fluorinated surfaces, a metal atom takes 1 NH₃", "what_changes": "the surface", "here": "α-AlF₃(11-20)"}, {"series": "On surfaces of AlF₃, a metal atom takes 1 NH₃", "what_changes": "the face or the site", "here": "α-AlF₃(11-20)"}, {"series": "On α-AlF₃(11-20), one Al atom takes 1 of a neutral base", "what_changes": "the ligand", "here": "NH₃"}, {"series": "On α-AlF₃(11-20), one Al atom takes one NH₃ after another", "what_changes": "their number", "here": 1}], "method": {"slab": "The slab was cut from the crystal, at r²SCAN+rVV10's lattice, as a stoichiometric and nonpolar one whose ending the learned potential PET-MAD chose. Both its sides were relaxed in r²SCAN+rVV10 before its lowest atoms were held. For this record DFT relaxed all but the 20 held atoms of the slab's 128 (Al₃₂F₉₆), in a periodic cell of 11.85 by 12.49 Å at 69° (1.39 nm²) that is 30 Å high.", "dft": "Plane-wave PAW DFT in our DFT code, with a cutoff of 570 eV (around which the plane waves fade out), the Γ point alone, Gaussian smearing of 0.02 eV and a dipole correction. Each gas is one molecule in a box, at the same cutoff. Structures were converged on r²SCAN+rVV10's own forces, to 0.03 eV/Å unless a doubt says otherwise, by our optimiser, in which a learned potential only chooses the next point. Each energy is then a single point with a search for lower electronic states, magnetic ones included. The values in HSE06-D3(BJ), rev-vdW-DF2, RPBE and ωB97M-V are such single points on r²SCAN+rVV10's structures, and not those methods' own minima or saddles. RPBE has no dispersion term, so can put a state that dispersion binds, as it does a large adsorbed molecule, far too high.", "search": "Each changed surface was searched with the potential PET-MAD-S 1.6, learned from r²SCAN without spin, with D3(BJ) added, in 144 to 480 relaxations from random starts, short hot dynamics, ligands placed anew and hops of anions. Only forms in which every ligand is whole and bonded to the reacting atom, and no other metal atom has moved by over 1.6 Å, were counted. Those counts include a deeper search, from new starts and with more moves of anions, for the surface without its Al atom and 3 F. The vacancy was also searched without the limit on moves. Molecules' shapes and spins were searched with the learned potential OrbMol-v2. DFT relaxed the lowest one or few of each, and its own lowest is given. A lower form may exist.", "crystal": "The bulk crystal is AlF₃ in the space group R-3c, relaxed in r²SCAN+rVV10, with a 5×5×5 mesh of k-points."}, "known_errors": ["This sort of step hasn't been checked against measurements on surfaces.", "A search with twice the effort and another seed led DFT to a form of one of the changed surfaces over 0.1 eV lower in 11 of 46 repeated cases (by up to 1.33 eV). Those repeats were made without any deeper search. On halides, slabs with 1.5 to 2.1 times the atoms changed 12 cases' energies by 0.076 eV on average (2.1% of their mean size), and by at most 0.22. VASP, on the same structures and where it found the same total moments, changed 26 cases' energies by 0.035 eV on average (1.3% of their mean size), and by at most 0.18. A finer k-mesh changed 24 cases' energies by 0.007 eV on average (0.2% of their mean size), and by at most 0.08.", "With two or more ligands on the atom, one search alone can miss a far lower form. ", "Molecules and crystals passed our check of the changes between like cases, against measured or tabulated enthalpies, which include the vibrations that these energies lack. r²SCAN+rVV10's mean errors, with their shares of the enthalpies' mean size, were 0.17 eV (5%) for 19 sublimations of halides, 0.10 eV (9%) for 13 gaseous dimers and adducts, 0.31 eV (33%) for 9 gas reactions that each exchange two to four F for Cl (half of it from InF₃ alone) and 0.33 eV (35%) for 4 reactions that form gaseous acetylacetonates. In the first two groups its values mostly lie above the enthalpies. On r²SCAN+rVV10's structures the four shares were 4, 8, 50 and 52% in HSE06-D3(BJ); 11, 10, 39 and 46% in rev-vdW-DF2; 43, 42, 41 and 53% in RPBE; 4, 5, 35 and 24% in ωB97M-V.", "Energies are electronic ones, extrapolated to no smearing, with no zero-point, thermal or entropy terms and no spin–orbit coupling. They hold for this slab and coverage, and the slab's size wasn't varied for this case.", "These are differences between minima. No barrier was calculated, nor any decomposition of the ligands, and each gas is the one written molecule, though some would condense or form larger ones."], "values": [{"quantity": "energy to take up the last ligand", "definition": "[the starting surface] + NH₃ → [the surface with 1 NH₃ on its Al atom]", "eV": {"r²SCAN+rVV10": -2.22, "HSE06-D3(BJ)": -2.15, "rev-vdW-DF2": -2.04, "RPBE": -1.56, "ωB97M-V": -2.16}, "agreement": "The 4 methods with dispersion agree on the sign, and span 0.18 eV, or 8% of r²SCAN+rVV10's value. RPBE, without dispersion, has the same sign as r²SCAN+rVV10."}, {"quantity": "energy for the atom to leave with its ligands", "definition": "[the surface with 1 NH₃ on its Al atom] → [the surface without its Al atom and 3 F] + AlF₃(NH₃)", "eV": {"r²SCAN+rVV10": 4.63, "HSE06-D3(BJ)": 4.24, "rev-vdW-DF2": 3.86, "RPBE": 2.3, "ωB97M-V": 4.42}, "agreement": "The 4 methods with dispersion agree on the sign, and span 0.77 eV, or 17% of r²SCAN+rVV10's value. RPBE, without dispersion, has the same sign as r²SCAN+rVV10."}, {"quantity": "energy for the atom to leave as its plain halide", "definition": "[the starting surface] → [the surface without its Al atom and 3 F] + AlF₃", "eV": {"r²SCAN+rVV10": 4.28, "HSE06-D3(BJ)": 3.91, "rev-vdW-DF2": 3.52, "RPBE": 2.24, "ωB97M-V": 4.06}, "agreement": "The 4 methods with dispersion agree on the sign, and span 0.76 eV, or 18% of r²SCAN+rVV10's value. RPBE, without dispersion, has the same sign as r²SCAN+rVV10."}, {"quantity": "energy of the whole removal from this site", "definition": "[the starting surface] + NH₃ → [the surface without its Al atom and 3 F] + AlF₃(NH₃)", "eV": {"r²SCAN+rVV10": 2.41, "HSE06-D3(BJ)": 2.09, "rev-vdW-DF2": 1.82, "RPBE": 0.74, "ωB97M-V": 2.26}, "agreement": "The 4 methods with dispersion agree on the sign, and span 0.59 eV, or 24% of r²SCAN+rVV10's value. RPBE, without dispersion, has the same sign as r²SCAN+rVV10."}, {"quantity": "energy of the vacancy's healing", "definition": "[the surface without its Al atom and 3 F] → [the surface without its Al atom and 3 F, with its other metal atoms free to change sites]", "eV": {"HSE06-D3(BJ)": -0.85, "rev-vdW-DF2": -0.84, "RPBE": -0.67, "ωB97M-V": -0.92}}, {"quantity": "energy of the whole removal from the bulk crystal", "definition": "[one Al atom's share of the bulk crystal] + NH₃ → AlF₃(NH₃)", "eV": {"r²SCAN+rVV10": 1.56, "HSE06-D3(BJ)": 1.32, "rev-vdW-DF2": 1.13, "RPBE": 0.32, "ωB97M-V": 1.46}, "agreement": "The 4 methods with dispersion agree on the sign, and span 0.43 eV, or 28% of r²SCAN+rVV10's value. RPBE, without dispersion, has the same sign as r²SCAN+rVV10."}], "notes": ["The energies of leaving and removal are to the vacancy at the atom's own site. Adding the energy of healing gives them once its neighbours have moved."], "states": {"about": "All of these are r²SCAN+rVV10's, unless a key names another method. An atom's number is its place in the cell, and a bonded neighbour is any atom within about 1.3 times the sum of the covalent radii. A slab's gap and edges are those of the whole thin slab at its k-points, surface states and underside included, so they aren't the material's own. Where a molecule has no bound empty level, its LUMO is a state of its box. The dipole is the whole cell's, and is positive where its positive end is on top. Numbers differ from state to state. Positions are those of the reacting atom, its ligands and their bonded neighbours, or of the atoms around a vacancy, with the vacuum along +z.", "each": [{"state": "the starting surface", "formula": "Al₃₂F₉₆", "bonded_neighbours_Å": {"Al32": "F117 1.64, F90 1.76, F87 1.79, F86 1.81, F102 1.83"}, "bonds_that_tie_it_to_the_surface_Å": {"Al32": [1.76, 1.79, 1.81, 1.83]}, "bader_charges_e": {"Al32": 2.65}, "gap_eV": {"r²SCAN+rVV10": 7.12, "HSE06-D3(BJ)": 8.54}, "band_edges_from_the_vacuum_eV": {"r²SCAN+rVV10": {"highest_filled": -10.54, "lowest_empty": -3.43}, "HSE06-D3(BJ)": {"highest_filled": -11.74, "lowest_empty": -3.2}}, "dipole_e_Å": 0.0, "positions_Å": "Al32 2.21 5.83 14.37; F86 1.20 7.26 14.83; F87 0.74 5.15 13.60; F90 2.78 6.72 12.96; F102 3.07 4.34 13.75; F117 3.17 5.92 15.69"}, {"state": "the surface with 1 NH₃ on its Al atom", "formula": "Al₃₂NH₃F₉₆", "other_starts_relaxed_by_dft_lie_higher_by_eV": [0.0, 0.45], "bonded_neighbours_Å": {"Al32": "F117 1.69, F86 1.84, F90 1.86, F102 1.86, F87 1.90, N129 1.97"}, "bonds_that_tie_it_to_the_surface_Å": {"Al32": [1.84, 1.86, 1.86, 1.9]}, "ligands'_bonds_to_metal_atoms_Å": ["NH₃: N129–Al32 1.97"], "rise_from_its_starting_place_Å": 0.16, "bader_charges_e": {"Al32": 2.63, "N129": -1.29, "sum over the ligands": 0.06}, "gap_eV": {"r²SCAN+rVV10": 6.85, "HSE06-D3(BJ)": 8.2}, "band_edges_from_the_vacuum_eV": {"r²SCAN+rVV10": {"highest_filled": -9.48, "lowest_empty": -2.63}, "HSE06-D3(BJ)": {"highest_filled": -10.6, "lowest_empty": -2.4}}, "dipole_e_Å": 0.64, "positions_Å": "Al32 2.23 5.83 14.53; F86 1.24 7.34 14.88; F87 0.74 5.22 13.51; F90 2.73 6.65 12.94; F102 3.04 4.27 13.90; F117 3.63 6.33 15.33; N129 1.45 4.94 16.11; H130 2.14 4.28 16.47; H131 0.59 4.40 15.98; H132 1.27 5.62 16.84"}, {"state": "NH₃", "formula": "NH₃", "bader_charges_e": {"N1": -1.05}}, {"state": "the surface without its Al atom and 3 F", "formula": "Al₃₁F₉₃", "other_starts_relaxed_by_dft_lie_higher_by_eV": [0.06, 0.1, 0.26, 0.53], "bonded_neighbours_Å": {"F113": "Al21 1.68", "F85": "Al16 1.67", "Al21": "F113 1.68, F88 1.82, F90 1.83, F87 1.83, F101 1.85, F89 1.87", "Al30": "F112 1.61, F73 1.71, F83 1.71, F108 1.75", "Al24": "F116 1.61, F106 1.71, F98 1.71, F104 1.71"}, "gap_eV": {"r²SCAN+rVV10": 6.67, "HSE06-D3(BJ)": 8.06}, "dipole_e_Å": 0.44, "positions_Å": "Al21 15.94 7.26 12.10; Al24 15.96 2.72 14.42; Al30 12.26 8.63 14.19; F85 12.39 5.20 13.55; F113 14.55 6.82 12.94"}, {"state": "AlF₃(NH₃)", "formula": "AlNH₃F₃", "bonded_neighbours_Å": {"Al1": "F2 1.65, F4 1.65, F3 1.65, N5 1.99"}, "bader_charges_e": {"Al1": 2.6, "F2": -0.89, "F3": -0.89, "F4": -0.89, "N5": -1.23}, "homo_lumo_gap_eV": {"r²SCAN+rVV10": 7.77, "HSE06-D3(BJ)": 8.59}, "positions_Å": "Al1 8.15 7.11 8.16; F2 9.35 6.44 7.25; F3 6.66 6.39 8.08; F4 8.59 7.71 9.64; N5 7.81 8.79 7.16; H6 8.42 8.87 6.35; H7 7.97 9.61 7.75; H8 6.85 8.83 6.83"}, {"state": "AlF₃", "formula": "AlF₃", "bonded_neighbours_Å": {"Al1": "F4 1.63, F3 1.63, F2 1.63"}, "bader_charges_e": {"Al1": 2.6, "F4": -0.87}}, {"state": "the surface without its Al atom and 3 F, with its other metal atoms free to change sites", "formula": "Al₃₁F₉₃", "other_starts_relaxed_by_dft_lie_higher_by_eV": [0.0, 0.1], "bonded_neighbours_Å": {"F88": "Al30 1.76, Al21 1.79", "F85": "Al16 1.80, Al30 1.84", "Al30": "F113 1.63, F88 1.76, F73 1.78, F85 1.84, F83 1.87", "F100": "Al24 1.64", "Al27": "F111 1.62, F108 1.68, F109 1.72, F107 1.72"}, "gap_eV": {"r²SCAN+rVV10": 6.77, "HSE06-D3(BJ)": 8.18}, "dipole_e_Å": 0.13}]}, "run_times": ["r²SCAN+rVV10 relaxation in our DFT code, with the learned potential PET-MAD choosing the steps, 12 runs (124 to 132 atoms): 43 to 459 s each on 16 vCPUs (AMD EPYC, Intel Xeon).", "r²SCAN+rVV10 single point in our DFT code, with a search for lower electronic states, 12 runs (124 to 132 atoms): 50 to 239 s each on 16 vCPUs (AMD EPYC, Intel Xeon).", "search for low forms with the learned potential PET-MAD and D3(BJ), 5 runs (124 to 132 atoms): 1,479 to 3,736 s each on 16 vCPUs (AMD EPYC, Intel Xeon).", "search for low forms with the learned potential PET-MAD and D3(BJ) (128 atoms): 2,065 s on 32 vCPUs (Intel Xeon).", "rev-vdW-DF2 single point in our DFT code, with a search for lower electronic states, 4 runs (124 to 132 atoms): 34 to 71 s each on 16 vCPUs (AMD EPYC, Intel Xeon, Intel Xeon 6975P-C).", "RPBE single point in our DFT code, with a search for lower electronic states, 4 runs (124 to 132 atoms): 24 to 78 s each on 16 vCPUs (AMD EPYC, Intel Xeon).", "HSE06-D3(BJ) single point in our DFT code, with a search for lower electronic states, 3 runs (124 to 128 atoms): 11 s each on one H200.", "ωB97M-V single point in our DFT code, with a search for lower electronic states, 3 runs (124 to 128 atoms): 23 to 42 s each on one H200.", "HSE06-D3(BJ) single point in our DFT code, with a search for lower electronic states (132 atoms): 20 s on one H100.", "ωB97M-V single point in our DFT code, with a search for lower electronic states (132 atoms): 30 s on one H100.", "search for a molecule's low forms with the learned potential OrbMol-v2, 3 runs (4 to 8 atoms): 14 to 21 s each on 8 vCPUs (AMD EPYC, Intel Xeon).", "r²SCAN+rVV10 relaxation of a molecule in our DFT code, with the learned potential OrbMol-v2 choosing the steps, 3 runs (4 to 8 atoms): 13 to 26 s each on 16 vCPUs (AMD EPYC).", "r²SCAN+rVV10 single point of a molecule in our DFT code, with a search for lower electronic states, 3 runs (4 to 8 atoms): 29 to 36 s each on 8 vCPUs (AMD EPYC).", "rev-vdW-DF2 single point of a molecule in our DFT code, with a search for lower electronic states, 3 runs (4 to 8 atoms): 18 to 36 s each on 8 vCPUs (AMD EPYC).", "RPBE single point of a molecule in our DFT code, with a search for lower electronic states, 3 runs (4 to 8 atoms): 10 to 14 s each on 8 vCPUs (AMD EPYC).", "HSE06-D3(BJ) single point of a molecule in our DFT code, with a search for lower electronic states, 3 runs (4 to 8 atoms): 20 to 43 s each on 8 vCPUs (AMD EPYC).", "ωB97M-V single point of a molecule in our DFT code, with a search for lower electronic states, 3 runs (4 to 8 atoms): 63 to 83 s each on 8 vCPUs (AMD EPYC).", "r²SCAN+rVV10 single point of the bulk crystal in our DFT code, with a search for lower electronic states (8 atoms): 4 s on 16 vCPUs (AMD EPYC).", "rev-vdW-DF2 single point of the bulk crystal in our DFT code, with a search for lower electronic states (8 atoms): 4 s on 16 vCPUs (AMD EPYC).", "RPBE single point of the bulk crystal in our DFT code, with a search for lower electronic states (8 atoms): 3 s on 16 vCPUs (AMD EPYC).", "HSE06-D3(BJ) single point of the bulk crystal in our DFT code, with a search for lower electronic states (8 atoms): 42 s on 16 vCPUs (AMD EPYC).", "ωB97M-V single point of the bulk crystal in our DFT code, with a search for lower electronic states (8 atoms): 23 s on one H200."]}